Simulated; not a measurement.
{"formula": "Na3ScF6", "space_group": "P2_1/c", "property": "surface energy and band edges", "of": {"face": "(0 0 1)", "termination": "NaF, with F at 1.25 Å beneath it as cut"}, "method": {"name": "r²SCAN on a slab, with HSE06 for the band edges that are marked so", "program": "dft", "known_error": "In our tests on ten faces, ionisation energies were on average 0.4 eV off in HSE06 and 0.8 in r²SCAN, and up to 1.1 and 1.7 too low (MgO), and seven faces' affinities 0.3 and 0.4 eV off on average, and up to 0.9 and 1.2; the surface energy is untested."}, "notes": ["The band edges are the crystal's own, and leave out the face's states in the gap.", "The cut parts a slightly buckled plane of atoms, and a face that ends in the whole plane can have very different values.", "The cut breaks 31.2 Na–F (2.29 to 3.08 Å) bonds per nm², for the two new faces together.", "The slab is bare and stoichiometric. A learned potential (PET-OMat) chose its cut and starting positions, from which r²SCAN relaxed it, with its middle held. A reconstruction may have been missed.", "The remaining notes are on the crystal's structure and ground state.", "The gap of a halide in r²SCAN is typically 25 to 35% too narrow, by our tests."], "caution": "Some of these results are doubtful; see the notes after them.", "structure": {"cell": {"a": 5.536, "b": 5.792, "c": 9.666, "beta": 123.73}, "sites": [["Na", "2a", 0, 0, 0], ["Na", "4e", 0.221, 0.0596, 0.7399], ["Sc", "2d", 0.5, 0, 0.5], ["F", "4e", 0.1474, 0.1792, 0.4455], ["F", "4e", 0.2483, 0.7137, 0.4198], ["F", "4e", 0.3966, 0.0682, 0.2681]], "relaxed_in": "r²SCAN", "starting_structure": "a measured one from the Crystallography Open Database", "slab": {"atoms": 60, "thickness_A": 24.1, "surface_cell": {"a": 5.54, "b": 5.79, "gamma": 90.0}}}, "values": {"surface_energy_J_per_m2": 0.5, "ionisation_energy_eV": 8.16, "electron_affinity_eV": 0.21, "ionisation_energy_hse06_eV": 9.3, "electron_affinity_hse06_eV": -0.03, "filled_surface_states_above_valence_top_eV": 0.25, "tensile_surface_stress_averaged_over_directions_N_per_m": 0.0, "outer_atoms_move_out_from_slab_middle_A": {"F": 0.05, "Na": -0.23}}, "ground_state": {"method": "r²SCAN", "program": "dft", "energy_above_hull_meV_per_atom": 0, "magnetic_order": "none"}, "notes_on_the_results": {"notes": ["The gap is wider than any in our tests, so the band edges may be off by more than in those."]}, "run_times": {"this_property": ["The learned potential PET-OMat, first guess at the structure, which DFT may not use (20 atoms): 12 s on 4 vCPUs (AMD EPYC).", "The learned potential PET-OMat, screening and relaxations of candidate slabs, 3 runs (at most 128 atoms): from 86 s (1 face) to 16 min (15 faces) on 16 vCPUs (AMD EPYC), summing to 19 min.", "r²SCAN relaxation in a fixed cell, 5 runs (cell with vacuum): from 16 s (40 atoms, 6 k-points, 5 steps) to 29 s (60 atoms, 6 k-points, 7 steps) on 16 vCPUs (AMD EPYC), summing to 1.8 min.", "r²SCAN single point, 5 runs (cell with vacuum): from 16 s (40 atoms, 12 k-points) to 25 s (60 atoms, 16 k-points) on 16 vCPUs (AMD EPYC), summing to 1.7 min.", "r²SCAN single point, 5 runs: from 10 s (20 atoms, 60 k-points) to 26 s (40 atoms, 6 k-points, cell with vacuum) on 4 vCPUs (AMD EPYC), summing to 93 s.", "r²SCAN single point with band energies, 2 runs (60 atoms, cell with vacuum): 51 s (16 k-points, bands at 28 k-points) and 56 s (12 k-points, bands at 22 k-points) on 16 vCPUs (AMD EPYC).", "r²SCAN single point with band energies, 2 runs (20 atoms, bands at 1 k-point): 5 s (24 k-points) and 6 s (36 k-points) on 4 vCPUs (AMD EPYC).", "HSE06 single point with band energies (20 atoms, 24 k-points, bands at 8 k-points): 19 s on 16 vCPUs (AMD EPYC).", "HSE06 single point, 2 runs (40 atoms, cell with vacuum): 48 s (9 k-points) and 60 s (6 k-points) on 16 vCPUs (AMD EPYC).", "Together these used 7.2 vCPU-hours.", "These runs were for 3 cuts of its faces together."]}}